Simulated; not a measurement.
{"material": "amorphous Ge₄₄As₂₁Se₃₅", "family": "infrared chalcogenide glasses", "design": {"base": "Ge", "second": "Se", "second_percent": 35, "third": "As", "third_percent": 21, "fourth": null, "fourth_percent": 0}, "nominal_atomic_percent": {"As": 21.0, "Ge": 44.0, "Se": 35.0}, "method": "A learned potential (a NEP) cooled 6 melts of about 100 atoms (starting temperature 1200 K) at 0.7 K/ps, under 0.3 GPa, and another, PET-MAD, annealed them. r²SCAN+rVV10 then relaxed each glass's atoms and volume at 0 K. The melts were cooled under a load, which was chosen to bring six trial glasses near their measured densities. So fast a quench leaves more disorder than a real glass has, and the composition may really crystallise or unmix. VASP then calculated the cells in r²SCAN+rVV10 at one k-point, without spin. A cell counts as relaxed if no force is over 0.15 eV/Å. A learned potential proposes how the ions follow a strain or a field, and directions in which it slides are pinned. That can leave one cell's modulus a fifth too high. The moduli are Voigt's averages, an upper bound. Neighbours are counted within 0.4 Å of the sum of their covalent radii but not across four-membered rings, and their means are over the atoms. The mean bond length averages each kind of bond's median. The formation energy is from the elements' crystals and molecules, whose runs had their own cutoff and k-meshes, with no correction. The electrons' responses are plain r²SCAN's. The spectrum is of independent electrons on a finer mesh, with the empty bands raised by HSE06's shift. Tauc's line is fitted where α is 100,000 to 400,000 per cm. The index is at 1550 nm, from that spectrum alone. The index leaves out the defects' absorption, below the Tauc gap or under 0.25 eV in r²SCAN. A nearly gapless cell's index can be a fifth from the others'.", "check_against_measurements": {"summary": "Against measurements on chalcogenide films and glasses, this method's mean error, and its root-mean-square error in a change, were: density 3% low and 4% (32 cases, and 1 with no value); Young's modulus 14% low and 20% (32 cases); index 7% high and 11% (18 cases); dielectric constant κ 4% high and 24% (8 cases, and 2 with no value); Tauc gap 22% low and 29% (27 cases). Over amorphous materials of all sorts, they were 1% high and 2% for 50 bond lengths, and 1% high and 13% for 53 coordination numbers. Between like materials the Tauc gap did no better than predicting no change. There were too few cases to judge dielectric constant κ. No formation energy or thermal conductivity was compared.", "properties": {"density": {"bar": "met", "least_change_taken_as_resolved": "10%"}, "Young's modulus": {"bar": "missed, with an error in a change of 20%, against a bar of 13% and 44% for predicting no change", "least_change_taken_as_resolved": "22%"}, "refractive index": {"bar": "missed, with an error in a change of 11%, against a bar of 3.5% and 22% for predicting no change", "least_change_taken_as_resolved": "13%"}, "mean bond length": {"bar": "missed, with an error in a change of 2.7% among films, against a bar of 2% and 22% for predicting no change", "least_change_taken_as_resolved": "4%"}, "mean coordination number": {"bar": "missed, with an error in a change of 13% (15% among films), against a bar of 10% and 69% for predicting no change", "least_change_taken_as_resolved": "17%"}}, "failed": {"Tauc gap, between like materials": "an error in a change of 29%, against a bar of 9% and 24% for predicting no change"}}, "remarks": ["Tauc's line is fitted to the cells' mean r²SCAN spectrum of independent electrons, raised by that much, where α is 100,000 to 400,000 cm⁻¹."], "density_g_per_cm3": {"mean": 4.812, "standard_error": 0.023, "cells": 6}, "youngs_modulus_gpa": {"mean": 35.281, "standard_error": 1.192, "cells": 6}, "refractive_index": {"mean": 3.935, "standard_error": 0.126, "cells": 4}, "static_dielectric_constant": {"mean": 17.963, "standard_error": 1.151, "cells": 3}, "tauc_gap_ev": {"mean": 0.68, "standard_error": 0.101, "cells": 4}, "mean_coordination": {"mean": 3.09, "standard_error": 0.01, "cells": 6}, "mean_bond_length_angstrom": {"mean": 2.461, "standard_error": 0.004, "cells": 6}, "formation_energy_ev_per_atom": {"mean": -0.042, "standard_error": 0.004, "cells": 6}, "reuss_lower_bound_on_youngs_modulus_gpa": 31.222, "neighbours": {"As": {"As": {"number": 1.0, "median_distance_angstrom": 2.482}, "Ge": {"number": 2.0, "median_distance_angstrom": 2.488}, "Se": {"number": 0.127, "median_distance_angstrom": 2.434}}, "Ge": {"As": {"number": 0.955, "median_distance_angstrom": 2.488}, "Ge": {"number": 1.098, "median_distance_angstrom": 2.519}, "Se": {"number": 1.708, "median_distance_angstrom": 2.425}}, "Se": {"As": {"number": 0.076, "median_distance_angstrom": 2.434}, "Ge": {"number": 2.148, "median_distance_angstrom": 2.425}}}, "spectrum": {"note": "Near and below the gap it includes the defect states that so fast a quench leaves.", "photon_energy_ev": [0.2, 0.7, 1.2, 1.7, 2.2, 2.7, 3.2, 3.7], "epsilon_2": [0.0, 1.939, 4.324, 6.711, 8.783, 10.221, 11.403, 12.298]}, "notes_on_the_results": {"remarks": ["Cell 2 gave no response to a field. Its gap in r²SCAN is under 0.25 eV, which is too narrow for a finite field.", "HSE06's highest filled and lowest empty levels at Γ, which may be a defect's, lie 0.89, 0.52, 1.24, 0.93 eV apart in the cells. It puts the six levels on each side of the gap 0.35 eV further apart, on average, than r²SCAN does.", "The cells' own indices are 4.013, 4.155, 3.555, 4.026, and those cells' mean density is 4.797 g/cm³.", "These cells' mean spectrum absorbs at the index's wavelength (α is about 30,000 cm⁻¹), so that figure is the real part."]}, "run_times": ["melt and quench on a learned NEP in LAMMPS, and an anneal on PET-MAD-S 1.6, 6 runs (97 to 103 atoms): 1,204 to 1,380 s each on 4 vCPUs (AMD EPYC).", "r²SCAN+rVV10 relaxation in VASP, 6 runs (97 to 103 atoms): 584 to 1,881 s each on 16 vCPUs (AMD EPYC, Intel Xeon).", "r²SCAN response to a field in VASP, 3 runs (97 to 103 atoms): 1,419 to 3,428 s each on 16 vCPUs (AMD EPYC).", "r²SCAN+rVV10 force constants in VASP, 3 runs (97 to 103 atoms): 462 to 788 s each on 16 vCPUs (AMD EPYC).", "r²SCAN+rVV10 elastic constants in VASP, 6 runs (97 to 103 atoms): 739 to 1,298 s each on 16 vCPUs (AMD EPYC).", "HSE06 levels in VASP, 4 runs (97 to 103 atoms): 108 to 204 s each on 16 vCPUs (AMD EPYC, Intel Xeon).", "r²SCAN optical spectrum in VASP, 4 runs (97 to 103 atoms): 313 to 498 s each on 16 vCPUs (AMD EPYC, Intel Xeon).", "r²SCAN response to a field in VASP, with no result: 144 s on 16 vCPUs (AMD EPYC)."]}